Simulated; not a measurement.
{"fragment": "Zr(CH3O)(CH3)", "formula": "ZrC2H6O", "face": "D0₂₃-ZrAl₃(110)", "about": "Part of a network of reactions for the thermal atomic layer deposition of ZrAl3 on itself. The slab was cut from the crystal at rev-vdW-DF2's lattice (a = 4.007, c = 17.296 Å), and is 8.6 Å thick, with its lowest 57% of atoms held and Al outermost. In rev-vdW-DF2 it had the lowest surface energy of 26 endings of 5 low-index faces that aren't polar, each in its smallest cell, at chemical potentials midway between those of the film's equilibria with its two neighbouring solids. In rev-vdW-DF2's tests of this slab with Cl, CO and an adatom, a finer k-mesh than the energies' moved an energy of adsorption by up to 0.03 eV (1.9%), a wider cell (where the site was the same) by 0.01 eV (0.7%), and more held layers by 0.05 eV (3.6%), where the percentages are of those energies' mean size. The film is taken to be this form of the crystal, though it may grow in another, or be amorphous.", "method": "Plane-wave PAW DFT. rev-vdW-DF2 made the structures and vibrations, from starts that learned potentials proposed, and r²SCAN+rVV10, optB88-vdW and RPBE are single points on those structures. optB88-vdW is close kin to rev-vdW-DF2, so their agreement shows little, and RPBE has no dispersion, so it binds large fragments too weakly. A star marks what is adsorbed. Each fragment is alone in its cell on a clean face, where a film that grows is crowded and rough. Energies are electronic, with no zero-point energy unless they say so. The slab is Al66Zr18, with its lowest 48 atoms held, in a cell of 1.47 nm² by 27.5 Å, with a dipole correction. Its k-mesh is 2×2 shifted for structures and 3×3 shifted for energies, which are extrapolated from a Gaussian smearing of 0.2 eV. Each energy had a search for lower electronic states. rev-vdW-DF2's also tested for a magnet, and the other methods have spin only where it found one. Free molecules and solids were relaxed in rev-vdW-DF2 too, in cells and meshes of their own, and each method has one cutoff for them and the slab. Atoms count as bonded within 1.22 times the sum of their covalent radii plus 0.1 Å, and hollows of different stacking aren't told apart. Wavenumbers are with the slab held still, so by the reduced mass the stretch of a bond to one of its atoms is too low, by up to about half where that atom is much the lighter.", "search": "The learned potential PET-MAD relaxed 112 starts, which were made by docking it at random sites. It then tried 64 changes to the lowest. Another learned potential relaxed 144 more starts. DFT relaxed 5 of the proposed structures.", "known_errors": ["Against 9 binding energies of H, O and small molecules on Ru, Rh and Ir, derived from measurements, the mean absolute error was 0.33 eV (29% of the mean size) in rev-vdW-DF2, 0.49 (43%) in r²SCAN+rVV10, 0.33 (29%) in optB88-vdW and 0.29 (25%) in RPBE. In rev-vdW-DF2, all of them were too strong. RPBE's error is mostly that of NH₃ and two alkanes, which it binds too weakly or not at all. In rev-vdW-DF2, 7 differences between them of over 0.2 eV (0.61 on average) were 25% off, and 100% had the right sign. So rev-vdW-DF2 missed our pass mark (0.2 eV and 25%, with differences under 50% off and 85% right in sign). Trends between faces are barely tested. No measured case had a halogen, a precursor or a large ligand, or was on Mo or a compound.", "In all 26 whole reactions that were checked against tabulated enthalpies (of metal halides, carbonyls and RuO₄), all four methods put the way from the gaseous precursor to the film too far uphill, by a mean 1.6 to 1.9 eV a molecule (47% to 57% of the mean size). Their spread doesn't show this error, and how it's shared among the steps is unknown.", "A random 75 early fragments were searched again, about three times as hard and from another seed. In rev-vdW-DF2 that found a state over 0.1 eV lower (3% of a mean formation energy) in 6 of them, by at most 0.8 eV. The larger ones among them had had about 50 to 65 starts on PET-MAD, where later ones have 112."], "first_starts_that_became_something_else_on_PET-MAD": {"Zr(CH3O)* + CH3*": 1}, "formation_energy_eV": {"reaction": "Zr(solid) + 2 CH4(g) + H2O(g) → Zr(CH3O)(CH3)* + 2 H2(g)", "rev-vdW-DF2": -0.59, "r²SCAN+rVV10": -0.7, "optB88-vdW": -0.7, "RPBE": 0.07, "range": "0.77 eV, 150% of their mean size (0.11 eV without RPBE)", "signs": "differ, but only by RPBE's"}, "in_rev-vdW-DF2": {"bonded": "Zr to 5 Al; C to 1 Al", "bonds_to_the_slab_Å": {"Zr1–Al(s)": [2.82, 2.92, 2.93, 2.94, 2.97], "C2–Al(s)": [2.21]}, "own_bonds_Å": {"Zr1–C2": 2.34, "Zr1–O10": 1.93, "C6–O10": 1.41}, "bader_charge_e": 0.17, "bader_charges_e": {"Zr1": 1.47, "C2": -0.74, "C6": 0.53, "O10": -1.17}, "work_function_eV": {"clean": 4.21, "with_it": 3.84}, "largest_move_of_a_slab_atom_Å": 0.37, "wavenumbers_cm-1": "40 55 64 89 112 131 148 197 205 260 317 360 488 520 590 1110 1133 1136 1157 1366 1391 1420 1434 1436 2789 2891 2898 2962 2973 2975", "poses_and_their_eV_above_it_on_the_structures_mesh": [["Zr to 5 Al; C to 1 Al", 0.0], ["Zr to 5 Al and 1 Zr; C to 1 Al; O to 1 Al", 0.09]], "structure_Å": "Zr1 0.00 0.00 1.34; C2 2.23 -0.06 2.03; H3 1.99 0.95 2.43; H4 1.88 -0.84 2.74; H5 3.33 -0.12 2.08; C6 -2.13 -1.15 3.57; H7 -2.74 -1.83 2.95; H8 -2.78 -0.35 3.96; H9 -1.72 -1.72 4.42; O10 -1.08 -0.60 2.81; Al(s) -0.02 0.13 -1.48; Al(s) -2.57 0.65 0.01; Al(s) -0.57 2.62 0.13; Al(s) 0.50 -2.42 -0.23; Al(s) 2.51 -0.38 -0.13"}, "run_times": ["a search for a fragment's poses with the learned potential PET-MAD (94 atoms): 552 s on 16 vCPUs (AMD EPYC).", "relaxations with a learned potential, and not DFT (94 atoms): 19 s on one shared H100.", "rev-vdW-DF2 relaxation of a slab, 6 runs (84 to 94 atoms): 34 to 673 s each on 16 vCPUs (AMD EPYC, Intel Xeon).", "rev-vdW-DF2 single point on a slab, with a search for lower electronic states, 4 runs (84 to 94 atoms): 20 to 519 s each on 16 vCPUs (AMD EPYC, Intel Xeon).", "r²SCAN+rVV10 single point on a slab, with a search for lower electronic states, 2 runs (84 to 94 atoms): 112 to 416 s each on 16 vCPUs (AMD EPYC, Intel Xeon).", "optB88-vdW single point on a slab, with a search for lower electronic states, 2 runs (84 to 94 atoms): 49 to 71 s each on 16 vCPUs (AMD EPYC).", "RPBE single point on a slab, with a search for lower electronic states, 2 runs (84 to 94 atoms): 30 to 133 s each on 16 vCPUs (AMD EPYC, Intel Xeon).", "rev-vdW-DF2 force constants of an adsorbate by finite differences in the DFT code, 2 runs (94 atoms): 442 to 1,093 s each on 16 vCPUs (AMD EPYC, Intel Xeon)."]}